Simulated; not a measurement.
{"material": "amorphous Hf₀.₆Sn₀.₄O₂ on GaN", "family": "amorphous insulators on GaN and silicon carbide", "design": {"channel": "GaN", "host": "Hf", "guest": "Sn", "share": 0.4, "nitrogen": 0}, "what": "band alignment of amorphous Hf₀.₆Sn₀.₄O₂ on GaN(0001)", "method": "The line-up is the mean of 10 stacks in r²SCAN, and the insulator's edges are the median of 6 vibrating cells in dielectric-dependent PBE0. All were quenched with the learned potential PET-MAD. The channel's edges are HSE06's, with spin–orbit coupling. The code is our DFT code, but for the channel's lattice and spin–orbit shift and the permittivity, which are VASP's. The interfaces are abrupt, with no interlayer. A stack has a gap if r²SCAN gives it over 0.3 eV at its one k-point. The others are averaged in, and the barriers are unsound if they are the majority. The optical permittivity is from r²SCAN in VASP.", "check_against_measurements": {"summary": "Barriers for holes were compared with 18 photoemission values from three groups, mostly of simple oxides on GaN. A change of insulator within one group's values was 0.63 eV off, against 1.03 eV for predicting no change, but among the metal oxides alone it was hardly better than predicting no change. Barriers for electrons failed the same check (1.6 eV off, no better than no change), and oxynitrides, the interface's own dipole and the other properties are unchecked.", "properties": {"barrier for holes": {"bar": "missed, with an error in a change of 0.63 eV, where 0.5 was allowed and predicting no change gives 1.03", "least_change_taken_as_resolved": "0.65 eV"}}, "failed": {"barrier for electrons": "an error in a change of 1.63 eV, against a bar of 0.50 and 1.60 for predicting no change"}}, "known_limit": "Against 12 measured cases on GaN and SiC, ten of this method's conduction edges were within about 0.8 eV, as often high as low. MgO's was about 3 eV too low, and that of an oxide of Al and Ti 1.5 eV too high. So a change in the barrier for electrons between insulators was no better than predicting none.", "caveats": ["By our own rule, a cell is partly crystallised if its cations' strongest Bragg peak is over half a perfect crystal's. Glassy ones have 0.15 to 0.4 of it, and some lie between.", "The hybrid's gaps of these glasses can miss those of real films by about 2 eV either way. Silica's is 9.9 eV against a measured 8.9 (Afanas'ev and Stesmans, 2000), and MgO's barriers on GaN are 2.3 eV for holes and 0.1 for electrons, against a measured 1.2 and 2.8 (Supardan and colleagues, 2019)."], "against_photoemission": "This very pair wasn't compared. In the check's HfO₂ on GaN, the barrier for holes is 0.31 eV above the median of 2 series of measurements (whose values span 1.3 eV). This design may miss by another amount.", "percent_of_stacks_with_a_gap": 90.0, "channel_gap_ev": 3.154, "values": {"electron_barrier_ev": 0.309, "hole_barrier_ev": 1.138, "insulator_gap_ev": 4.602, "density_g_cm3": 7.64, "optical_permittivity": 3.959}, "standard_errors_of_sampling": {"electron_barrier_ev": 0.118, "hole_barrier_ev": 0.106, "insulator_gap_ev": 0.054, "density_g_cm3": 0.114, "optical_permittivity": 0.061}, "partly_crystallised_but_counted_with_the_rest": {"stacks": "0 of 10", "cells_of_the_glass": "0 of 6"}, "definitions": "The barrier for holes is the channel's valence edge less the insulator's, and that for electrons is the insulator's conduction edge less the channel's. By our own rule, the glass's valence edge passes over one filled level for every 20 anions, which in oxides usually puts it 0.2 to 0.7 eV under the highest, and with nitrogen can put it further. Its conduction edge passes over up to as many empty levels that are spread over fewer than ten atoms.", "run_times": ["r²SCAN and HSE06 on the channel's crystal in our DFT code (4 atoms): 11 s on 16 vCPUs (Intel Xeon).", "melt, quench and vibrations of the glass with PET-MAD, 6 runs (105 atoms): 2,348 to 2,529 s each on 4 vCPUs (AMD EPYC).", "r²SCAN relaxation of the glass in our DFT code, 6 runs (105 atoms): 312 to 804 s each on 16 vCPUs (AMD EPYC, Intel Xeon).", "levels of the glass in our DFT code, once with HSE06 and twice with dielectric-dependent PBE0, 6 runs (105 atoms): 402 to 939 s each on 16 vCPUs (AMD EPYC, Intel Xeon).", "melt and quench of the insulator on the channel with PET-MAD, 10 runs (282 atoms): 832 to 1,632 s each on 16 vCPUs (AMD EPYC, Intel Xeon).", "r²SCAN relaxation of the stack in our DFT code, 10 runs (372 atoms): 363 to 1,098 s each on 16 vCPUs (AMD EPYC, Intel Xeon)."]}